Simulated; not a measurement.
{"formula": "NiRh2S4", "space_group": "Fd-3m", "property": "surface energy and work function", "of": {"face": "(1 1 1)", "terminations": ["Rh, with Ni at 0.70 Å beneath it as cut", "Ni, with 4 S at 0.75 Å beneath it as cut"]}, "method": {"name": "r²SCAN on a slab", "program": "dft", "known_error": "In our r²SCAN tests on four faces of Fe and Ni, work functions were 0.25 to 1.0 eV too low, and Fe's mean surface energy matched measurement; other magnets' are untested."}, "notes": ["Those differ slightly, which adds to the error of any difference between the runs, and can by itself fail a check.", "The surface stress is rough: in our test on one face of a metal, it went from 0.8 to 1.9 N/m with the mesh and the thickness.", "The moments are sizes, for each element's outermost atoms, however deep those lie. Each is within a sphere whose radius is about 0.4 of its atom's shortest bond, so a change in that bond at the face changes the value by that alone.", "The cut breaks 7.4 Rh–S (2.37 Å) and 4.9 Ni–S (2.18 Å) bonds per nm², for the two new faces together.", "The slab's two sides differ, so its energy and stress are their means, and any pair of numbers is in the order of the terminations.", "The slab is bare and stoichiometric. A learned potential (PET-OMat) chose its cut and starting positions, from which r²SCAN relaxed it, with its middle held. A reconstruction may have been missed, and no other thickness was tried.", "The remaining notes are on the crystal's structure and ground state.", "Without a U, r²SCAN can turn an insulating sulfide or selenide with moments into a metal, as r²SCAN did GaV₄S₈ in our tests, though most such metals had no gap in HSE06 either."], "caution": "Some of these results are doubtful; see the notes after them.", "values": {"mean_surface_energy_J_per_m2": 1.03, "work_function_eV": [4.43, 5.69], "mean_tensile_surface_stress_averaged_over_directions_N_per_m": -0.1, "outer_atoms_move_out_from_slab_middle_A": [{"Rh": -0.14}, {"Ni": -0.36}], "moment_within_spheres_of_topmost_atoms_μB": [{"Ni": 0.16}, {"Ni": 0.73}], "their_moment_within_spheres_in_the_crystal_μB": [{"Ni": 0.54}, {"Ni": 0.54}]}, "structure": {"origin_choice": 2, "cell": {"a": 9.682}, "sites": [["Ni", "8a", 0.125, 0.125, 0.125], ["Rh", "16d", 0.5, 0.5, 0.5], ["S", "32e", 0.2554, 0.2554, 0.2554]], "relaxed_in": "r²SCAN", "starting_structure": "a calculated one from the Materials Project", "slab": {"atoms": 28, "thickness_A": 11.2, "surface_cell": {"a": 6.84, "b": 6.85, "gamma": 120.0}}}, "ground_state": {"method": "r²SCAN", "program": "dft", "energy_above_hull_meV_per_atom": 0, "magnetic_order": "antiferromagnetic"}, "notes_on_the_results": {"notes": ["The slab was started in the crystal's magnetic order, and no other was tried, but the spins of some Ni atoms near a face turned over.", "Another cut of this face gives 1.0 J/m².", "The remaining notes are on the crystal's structure and ground state.", "Only some starts reach its moments, and DFT often gives such a metal moments that the real one lacks, so this one's may not be real."]}, "run_times": {"this_property": ["The learned potential PET-OMat, first guess at the structure, which DFT may not use (28 atoms): 10 s on 4 vCPUs (AMD EPYC).", "The learned potential PET-OMat, screening and relaxations of candidate slabs, 3 runs (at most 96 atoms): from 2.2 min (1 face) to 6.4 min (5 faces) on 16 vCPUs, summing to 11 min.", "r²SCAN relaxation in a fixed cell, 2 runs (84 atoms, spin-polarised, cell with vacuum): 8.9 min (16 k-points, 6 steps) and 14 min (18 k-points, 7 steps) on 16 vCPUs (AMD EPYC).", "r²SCAN relaxation in a fixed cell (84 atoms, 16 k-points, spin-polarised, cell with vacuum, 7 steps): 9.0 min on 32 vCPUs (AMD EPYC).", "r²SCAN single point, 8 runs (spin-polarised): from 62 s (28 atoms, 64 k-points, cell with vacuum) to 15 min (84 atoms, 32 k-points, cell with vacuum) on 16 vCPUs (AMD EPYC), summing to 48 min.", "r²SCAN single point (84 atoms, 25 k-points, spin-polarised, cell with vacuum): 7.8 min on 32 vCPUs (AMD EPYC).", "r²SCAN relaxation in a fixed cell, with its SCF unconverged, 2 runs (spin-polarised, cell with vacuum): 5.4 min (28 atoms, 36 k-points) and 43 min (56 atoms, 24 k-points) on 16 vCPUs (AMD EPYC).", "r²SCAN relaxation in a fixed cell (28 atoms, 36 k-points, spin-polarised, cell with vacuum, 4 steps): 16 min on 16 vCPUs (AMD EPYC).", "r²SCAN relaxation in a fixed cell (56 atoms, 24 k-points, spin-polarised, cell with vacuum, 5 steps): 78 min on 32 vCPUs (AMD EPYC).", "Together these used 90 vCPU-hours.", "These runs were for 5 cuts of its faces together."]}}